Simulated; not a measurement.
{"formula": "Na4AlCr3O8", "space_group": "R-3m", "property": "relaxed structure and formation energy", "method": {"name": "r²SCAN+U (U = 1 eV on Cr)", "program": "dft", "known_error": "On oxides and halides with a U in our tests, it missed measured formation enthalpies by 0.03 eV per atom and volumes by 1% on average. Its competing phases and elements may have used any of our builds. Put on one zero, their energies agreed within 0.13 meV per atom in nine of ten, but about one magnetic run in fifty ended in another state."}, "notes": ["A learned potential took the relaxation's first steps, and DFT finished it. No distortion of lower symmetry was looked for, except any that an order of spins or orbitals brings, so the crystal may be unstable against one.", "The hull is built from a list of measured and predicted phases of these elements, in the same method. Most of those were relaxed by a learned potential and then loosely by DFT, which in a few left the potential's cell as it was.", "The energies of the metals with a U, and of O₂, F₂ and Cl₂, each have a shift that is fitted to measured formation enthalpies.", "A label such as Na1 counts that element's sites, in the structure's order.", "The formation energy is relative to bcc Na, fcc Al, Cr's fitted energy and O₂'s fitted energy.", "Our list of phases has no other structure of this formula, so none was compared.", "In our tests on oxides, the gap in r²SCAN with a U missed measured ones by 0.5 eV on average, and was about as often too wide as too narrow.", "r²SCAN+U can choose the wrong magnetic order, or give one to a crystal that really has none."], "caution": "Some of these results are doubtful; see the notes after them.", "values": {"formation_energy_eV_per_atom": -2.417, "energy_above_hull_meV_per_atom": 10, "band_gap_eV": 3.45, "density_g_per_cm3": 4.19, "volume_Å3_per_atom": 9.98, "magnetic_order": "antiferromagnetic", "kind_of_order_is_decided_in_this_method": false, "net_moment_μB_per_formula_unit": 0.0, "dimensions_of_bonding": 3, "is_polar": false, "nearest_neighbours_Å": {"Al–O": 1.95, "Cr–O": 2.01, "Na–O": 2.33}, "neighbours": {"Na1": "6 O at 2.39 Å [NaO₆ octahedron, angles 79 to 101°]", "Na2": "6 O at 2.33 Å [NaO₆ octahedron, angles 76 to 104°]", "Al": "6 O at 1.95 Å [AlO₆ octahedron, angles 85 to 95°]", "Cr": "6 O (2 at 2.01 and 4 at 2.02 Å) [CrO₆ octahedron, angles 82 to 98°]", "O1": "3 Cr at 2.01 Å and 3 Na at 2.33 Å", "O2": "1 Al at 1.95 Å, 2 Cr at 2.02 Å and 3 Na (2 at 2.33 and 1 at 2.39 Å)"}, "shortest_distances_of_other_pairs_Å": {"Na–Na": 2.95, "Al–Cr": 2.95, "Cr–Cr": 2.95, "Na–Al": 3.15, "Na–Cr": 3.15}, "lowest_mixture_of_other_formulas": [{"formula": "NaCrO2", "space_group": "R-3m", "share_of_atoms": 0.75, "formation_energy_eV_per_atom": -2.273, "structure_is_from": "the Materials Project"}, {"formula": "NaAlO2", "space_group": "Pna2_1", "share_of_atoms": 0.25, "formation_energy_eV_per_atom": -2.888, "structure_is_from": "the Materials Project"}], "energy_above_that_mixture_meV_per_atom": 10}, "structure": {"cell": {"a": 5.905, "c": 15.869}, "sites": [["Na", "3a", 0, 0, 0], ["Na", "9e", 0.5, 0, 0], ["Al", "3b", 0, 0, 0.5], ["Cr", "9d", 0.5, 0, 0.5], ["O", "6c", 0, 0, 0.2333], ["O", "18h", 0.1615, 0.8385, 0.565]], "relaxed_in": "r²SCAN+U (U = 1 eV on Cr)", "before_relaxation": {"source": "a calculated one from the Alexandria database", "space_group": "R-3m", "cell": {"a": 6.019, "c": 16.094}, "sites": [["Na", "3a", 0, 0, 0], ["Na", "9e", 0.5, 0, 0], ["Al", "3b", 0, 0, 0.5], ["Cr", "9d", 0.5, 0, 0.5], ["O", "6c", 0, 0, 0.2326], ["O", "18h", 0.1611, 0.8389, 0.5648]]}}, "notes_on_the_results": {"notes": ["Through its 6 O, Na1 shares edges with 6 Na and 6 Cr, and corners with 6 Al. Through its 6 O, Na2 shares edges with 6 Na, 2 Al and 4 Cr, and corners with 6 Cr. Through its 6 O, Al shares edges with 6 Na and 6 Cr, and corners with 6 Na. Through its 6 O, Cr shares edges with 6 Na, 2 Al and 4 Cr, and corners with 6 Na.", "The magnetic order is undecided, since the lowest states are too close to rank with confidence.", "In its magnetic order, a distortion shifts atoms by up to 0.01 Å, which is averaged out in the structure that is given.", "Occupations of the d shells' natural orbitals, out of 1 for each spin, with U = 1 eV on Cr: Cr, majority 0.99 × 3, 0.31 × 2 and minority 0.24 × 2, 0.10, 0.09, 0.08.", "Whether the band gap is direct is left open, since the calculated cell, of 32 atoms, is nearly 8 copies of a smaller one, whose bands it folds together."]}, "run_times": {"relaxation_and_ground_state": ["The learned potential PET-OMat, first guess at the structure, which DFT may not use (16 atoms): 14 s on 4 vCPUs (AMD EPYC).", "r²SCAN+U single point, 6 runs: from 7 s (16 atoms, 50 k-points, light settings) to 23 s (32 atoms, 25 k-points, spin-polarised, light settings) on 4 vCPUs (Intel Xeon), summing to 84 s.", "r²SCAN+U single point, 6 runs (spin-polarised): from 5 s (32 atoms, 32 k-points, light settings) to 55 s (32 atoms, 160 k-points) on 16 vCPUs, summing to 1.7 min.", "r²SCAN+U relaxation, 3 runs (spin-polarised): from 5 s (16 atoms, 4×4×4 k-mesh, 6 steps) to 37 s (32 atoms, 36 k-points, 5 steps) on 16 vCPUs, summing to 61 s.", "r²SCAN+U single point with band energies, 3 runs (32 atoms, 160 k-points, spin-polarised): from 40 s (bands at 75 k-points) to 68 s (bands at 20 k-points) on 16 vCPUs, summing to 2.9 min.", "Together these used 97 vCPU-minutes."]}}